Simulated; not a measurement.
{"formula": "AgAlSnTe4", "space_group": "I-4", "property": "piezoelectric response", "method": {"name": "r²SCAN+rVV10, from the Berry phases and stresses of strained cells, the Born charges and the vibrations at Γ, at 0 K, with the response to a field in r²SCAN", "program": "dft", "known_error": "In our tests of r²SCAN on three crystals like wurtzite, d₃₃ was 2 to 20% from the measured one, and a soft crystal's coefficients, or those whose electrons' and atoms' parts largely cancel, can be much further off."}, "notes": ["The coefficients are the independent ones of one domain, in Voigt's notation, with x along a and y in the plane of a and b. e is for a held strain, and d for a free crystal. Both change sign in the inverted crystal.", "The values leave out spin–orbit coupling.", "The remaining notes are on the crystal's structure and ground state.", "r²SCAN+rVV10 puts Cu's and Ag's filled d levels too high, so such a compound's gap is typically 0.6 to 1.1 eV too narrow, and can close.", "With spin–orbit coupling a gap in r²SCAN+rVV10 is usually too narrow, so it needn't be nearer the real one than the gap without."], "structure": {"cell": {"a": 6.252, "c": 11.812}, "sites": [["Ag", "2a", 0, 0, 0], ["Al", "2c", 0, 0.5, 0.25], ["Sn", "2b", 0, 0, 0.5], ["Te", "8g", 0.2382, 0.2608, 0.6424]], "relaxed_in": "r²SCAN+rVV10", "starting_structure": "a calculated one, made by putting other elements into a structure from the Materials Project or the Crystallography Open Database and relaxing it with the learned potential PET-OMat"}, "values": {"largest_longitudinal_e_C_per_m2": 0.17, "largest_longitudinal_d_pC_per_N": 4.6, "largest_shear_d_pC_per_N": 14.8, "size_of_hydrostatic_d_pC_per_N": 0.0, "largest_longitudinal_g_mV_m_per_N": 43.3, "largest_thickness_coupling_k2_percent": 0.4, "largest_shear_thickness_coupling_k2_percent": 1.3, "largest_clamped_film_e31f_C_per_m2": 0.22, "largest_harvesting_figure_GPa": 0.42, "e_C_per_m2": {"e14": 0.09, "e15": 0.06, "e31": 0.11, "e36": 0.19}, "d_pC_per_N": {"d14": 3.8, "d15": 2.7, "d31": 5.2, "d36": 10.7}, "elastic_constants_GPa": {"C11": 42.6, "C12": 19.4, "C13": 26.8, "C33": 44.6, "C44": 22.7, "C66": 18.7, "C16": -1.0}}, "ground_state": {"method": "r²SCAN+rVV10", "program": "dft", "energy_above_hull_meV_per_atom": 8, "magnetic_order": "none"}, "notes_on_the_results": {"notes": ["The longitudinal e is largest in size along (x, y, z) = (0.72, 0.39, 0.58), at +0.17 C/m². Of that, −0.35 comes from the electrons with the atoms held, and +0.52 from the atoms' shifts.", "A plate's most nearly longitudinal thickness vibration has a coupling k² of up to 0.4%, with the plate's normal along (x, y, z) = (0.75, 0.38, 0.54). Along it, the static permittivity with the cell held is 11.9, and the stiffness against stretching is 57 GPa. A shear thickness vibration's k² is up to 1.3%, with the normal along (x, y, z) = (0.24, 0.70, 0.67). Its motion is along (x, y, z) = (0.96, −0.26, −0.13), with an e of 0.16 C/m² in size and a stiffness at zero field of 18.6 GPa. The static permittivity along that normal is 12.1.", "In a film that its substrate holds in the plane, the transverse coefficient e₃₁,f, which is the charge on its faces for a stretch in the plane, is up to 0.22 C/m² in size, with the film's normal along c. With that normal, e₃₁,f is −0.22 C/m² for a stretch along (x, y, z) = (−0.50, 0.87, 0.00), against +0.22 for one across that. Of the −0.22, +0.32 comes from the electrons with the atoms held, and −0.54 from the atoms' shifts. The harvesting figure e₃₁,f²/ε is up to 0.42 GPa, with the normal along c, where the film's relative permittivity is 12.7.", "In size, the largest longitudinal d is 4.6 pC/N, along (x, y, z) = (0.74, 0.34, 0.58). The largest voltage coefficient g of a plate with electrodes on its faces, which is d over the free crystal's permittivity, both along its normal, is 43.3 mV m/N, along (x, y, z) = (0.75, 0.35, 0.56). The largest shear coefficient of any cut is 14.8 pC/N in size, with the field along c, and the shear in the plane normal to the field. The crystal isn't polar, so an equal pressure on all sides gives no polarisation."]}, "run_times": {"this_property": ["r²SCAN+rVV10 finite-difference Γ-point phonons with their ground state (7 atoms, 5×5×5 k-mesh): 68 s on 16 vCPUs (AMD EPYC).", "r²SCAN DFPT permittivity and Born charges with their ground state (7 atoms, 5×5×5 k-mesh, 7×7×7 k-mesh for the density and further k-points of its own for the field's response): 50 s on 16 vCPUs (AMD EPYC).", "r²SCAN+rVV10 single point with Berry-phase polarisation, 3 runs (7 atoms, 6×6×6 k-mesh): 22 to 33 s each on 4 vCPUs (AMD EPYC), summing to 86 s.", "r²SCAN+rVV10 single point with Berry-phase polarisation, 2 runs (7 atoms, 6×6×6 k-mesh): 18 to 19 s each on 16 vCPUs (AMD EPYC).", "Together these used 47 vCPU-minutes."]}}